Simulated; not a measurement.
{"formula": "FeTa2O6", "space_group": "P4_2/mnm", "property": "band gap", "method": {"name": "HSE06, without phonons or spin–orbit coupling, but for the values that name the coupling", "program": "dft", "known_error": "In our tests on 44 magnetic insulators of 3d metals, HSE06 missed the measured gap, mostly an edge of absorption, by 0.7 eV on average, and was usually too wide."}, "notes": ["Whether the gap is direct is judged in the zone of the magnetic cell, which is twice as large as the crystal's primitive cell and folds its bands.", "Excitations within a partly filled d shell can absorb light far below this gap.", "That is with the moments along c, and is only an estimate, since a magnet's band edges may be other states in the two methods.", "The remaining notes are on the crystal's structure and ground state.", "r²SCAN+U can choose the wrong magnetic order, or give one to a crystal that really has none."], "values": {"band_gap_eV": 2.58, "gap_type": "indirect", "least_direct_gap_eV": 2.63, "band_gap_with_spin_orbit_eV": 2.56, "sizes_of_the_largest_moments_within_atomic_spheres_μB": {"Fe": 3.5}}, "measured": ["Measured: ordered moment 4.08 μB (for Fe)."], "structure": {"cell": {"a": 4.77, "c": 9.203}, "sites": [["Fe", "2a", 0, 0, 0], ["Ta", "4e", 0, 0, 0.3307], ["O", "4f", 0.3116, 0.3116, 0], ["O", "8j", 0.2932, 0.2932, 0.32]], "relaxed_in": "r²SCAN+U (U = 2.5 eV on Fe)", "starting_structure": "a measured one from the Crystallography Open Database"}, "ground_state": {"method": "r²SCAN+U", "program": "dft", "energy_above_hull_meV_per_atom": 0, "band_gap_eV": 2.09, "band_gap_with_spin_orbit_eV": 2.07, "magnetic_order": "antiferromagnetic"}, "notes_on_the_results": {"notes": ["The gap with spin–orbit coupling is HSE06's, less the 0.02 eV that the coupling takes from the gap in r²SCAN+U on this structure."]}, "run_times": {"this_property": ["HSE06 single point with band energies, 2 runs (36 atoms, 45 k-points, bands at 6 k-points, spin-polarised): 6.4 to 11 min each on 32 vCPUs.", "PBEsol+U single point, 2 runs (36 atoms, 12 k-points, spin-polarised): 41 to 43 s each on 4 vCPUs (AMD EPYC).", "PBEsol+U search for the lowest filling of the orbitals (36 atoms, 12 k-points, spin-polarised, light settings): 3.0 min on 4 vCPUs (AMD EPYC).", "Together these used 9.7 vCPU-hours."]}}